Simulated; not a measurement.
{"what": "The least recoil energy that knocks CuI off a surface, as in sputtering and in the ion step of plasma atomic layer etching", "surface": "bare Cu(111), then modified (added I: 1 in the cell, or 1.5 per nm²)", "kick": "It's given to the group CuI, led by its Cu, with ligands that it shared with its neighbours, along the outward normal. All its atoms get the same velocity, whereas a real collision usually hits one. Of a recoil of the Cu alone, only 33% would be the motion of the group as a whole, so its threshold could be quite different.", "series": "Other records change the material, its ending, the modifier, its coverage, the kicked atoms or the angle.", "method": "Born–Oppenheimer molecular dynamics in plane-wave PAW DFT, with r²SCAN in VASP, a cutoff of 400 eV and no dipole correction. It has a shifted 2×2 mesh, Gaussian smearing of 0.2 eV, whose free energy it follows, and the PAW files Cu and I.", "search": "The kicked atoms are given one common velocity, and the rest start still, at 0 K. Velocity Verlet moves them on VASP's forces, with no thermostat and a time step that keeps each move under about 0.1 Å. As bonds stretch, the electrons are solved again from spin-polarised starts, and a lower state is taken. A trial near the threshold then goes back to about where that state became the lower. The energy that it still gains is added to the outward motion of the kicked atoms and their ligands. A trial ends once the leading atom has turned back, or has come clear, with whatever it carries, by 2.5 Å more than the covalent radii's sum and at least 4 Å, or by 0.8 Å less once it's over the whole slab and pulled by under 0.2 eV/Å. One that does neither in 1.6 ps or 700 steps, or that nears the slab's next image, counts as not leaving. One that is clear counts as leaving if it has energy to spare. That is its kinetic energy along the normal, less the binding that remains and the numerical drift of the total energy, of which a hot molecule, or one with atoms that weren't kicked, is charged only its rise's share. The binding comes from the slab and the fragment calculated apart, each neutral and as it stands. Kicks are tried until one that takes it off and one that doesn't lie within 6%. That assumes that a stronger kick never does less, which can fail where the atom runs into others or can take them with it. Where that seemed likely, a weaker kick was tried too.", "limits": "This is one site and one direction, and counts only the first flight. What leaves is taken to be neutral, and the electrons stay in their lowest state that was found. Their total spin is free to change, which a real flight may be too quick for, and would then cost more. There are no vibrations, which would spread the threshold, and no spin–orbit coupling, which would lower it for a heavy open-shell atom. It isn't the ion energy at which sputtering begins, since an ion passes on only part of its energy, and that has to be turned outwards.", "check_against_measurements": "Three thresholds in r²SCAN were checked against electron-beam damage. A threshold's largest part is the energy to free an atom, which was checked by 24 elements' cohesive energies, without zero-point or spin–orbit terms. In r²SCAN those are a mean of 0.36 eV (6%) off, and the differences between elements 0.51 eV (25%), of which 94% have the right sign. The three thresholds meet the marks that were set beforehand, but those differences miss theirs, of 20%, so a comparison between elemental solids is rough. Cu's own cohesive energy is 3.86 eV, 10.7% over the measured one (Kittel, 2005). Its bonds to other elements weren't checked.", "slab": "Cu₆₀I, over 66 Å². The slab was cut from the bulk crystal, with 5 atomic layers. The lowest 2 are held at the bulk's places. The modified layer is the lowest, in r²SCAN+rVV10 in our DFT code, of those that learned potentials proposed after 8,033 trial structures. A plasma leaves a layer that is less ordered, and often thicker. Its lattice is r²SCAN+rVV10's, from our DFT code. Its free atoms were relaxed in r²SCAN in VASP, to a largest force of 0.04 eV/Å.", "threshold_in_r²SCAN": {"eV": 5.2, "between_eV": [5.064, 5.343], "found": "where the spare energy vanishes, by interpolation", "the_Cu_leaves_just_above_it_as": "CuI", "ratio_to_the_frozen_removal_energy": 1.07}, "the_kicked_atoms": {"about": "In r²SCAN, before the kick. Bonds are judged by distance, up to 1.25 times the covalent radii's sum, but none is counted between a compound's cations, and only one for an H on a non-metal. Bader's charges scatter by about 0.1 e between like atoms.", "kicked_mass_Da": 190.5, "depth_of_the_Cu_under_the_highest_atom_Å": 2.22, "bonds_to_the_rest_Å": {"Cu–Cu": [2.5, 2.51, 2.52, 2.53, 2.53, 2.54, 2.55, 2.56, 2.57], "I–Cu": [2.67, 2.68]}, "bonds_within_the_group_Å": {"Cu–I": [2.67]}, "Bader_charges_e": {"the_kicked_Cu": 0.06, "the_whole_group": -0.24, "mean_of_the_atoms_that_hold_it": {"Cu": 0.01}}}, "frozen_removal_energy": {"about": "The energy to take the kicked atoms far away with every atom frozen, theirs and the slab's, as single points on the r²SCAN structure. The slab and the free atoms are each neutral, and each the lowest that a few starting spins led to. The other methods start from r²SCAN's electronic states, and only rVV10 has long-range dispersion. Nothing relaxes, so it's more than a desorption energy.", "eV": {"r²SCAN": 4.84, "r²SCAN+rVV10": 5.32, "PBEsol": 5.12, "RPBE": 3.27}, "the_methods": "agree that it costs energy", "spread_eV": 2.05, "spread_%_of_r²SCAN's": 42.3, "moments_in_r²SCAN_μB": {"free CuI": 0, "the slab that is left": 0.01}}, "trials_in_r²SCAN": [{"kick_eV": 5.064, "outcome": "CuI comes clear, but would fall back", "after_fs": 390, "steps_calculated": 73, "highest_rise_of_the_group's_centre_Å": 3.77, "kinetic_energy_along_the_normal_eV": 0.02, "binding_that_remains_eV": 0.13, "spare_eV": -0.11, "drift_of_the_total_energy_%_of_the_kick": 0.0}, {"kick_eV": 5.343, "outcome": "CuI leaves", "after_fs": 349, "steps_calculated": 67, "highest_rise_of_the_group's_centre_Å": 4.08, "kinetic_energy_along_the_normal_eV": 0.21, "binding_that_remains_eV": 0.12, "spare_eV": 0.11, "drift_of_the_total_energy_%_of_the_kick": -0.3}, {"kick_eV": 7.077, "outcome": "CuI leaves", "after_fs": 227, "steps_calculated": 54, "highest_rise_of_the_group's_centre_Å": 4.35, "kinetic_energy_along_the_normal_eV": 2.05, "binding_that_remains_eV": 0.08, "spare_eV": 2.02, "drift_of_the_total_energy_%_of_the_kick": -0.8}], "the_slowest_flight_that_left": {"about": "In r²SCAN, after the kick of 5.343 eV. The rise, the kinetic energy and the pull are along the normal, for the centre of mass of the kicked atoms with any ligands that hung on them, less any that have broken away. Their moment is that within the PAW spheres, which hold only part of it.", "columns": ["fs", "rise_Å", "kinetic_energy_eV", "the_cell's_potential_energy_eV", "pull_back_eV_per_Å", "moment_μB"], "rows": [[23.72, 0.54, 4.75, 0.59, 1.61, 0.0], [48.87, 1.07, 3.9, 1.4, 1.64, 0.0], [75.71, 1.57, 3.03, 2.17, 1.71, 0.0], [105.79, 2.06, 2.21, 2.92, 1.6, 0.0], [141.14, 2.54, 1.51, 3.51, 1.32, 0.0], [188.97, 3.06, 0.88, 3.85, 1.01, 0.0], [248.76, 3.53, 0.44, 4.25, 0.61, 0.0], [337.05, 4.03, 0.23, 4.38, 0.23, 0.0]], "hardest_pull_eV_per_Å": 1.78, "at_a_rise_of_Å": 1.32, "as_CuI_comes_clear": {"angle_from_the_normal_deg": 15, "kinetic_energy_of_its_sideways_motion_eV": 0.02, "kinetic_energy_of_its_rotation_and_vibration_eV": 0.47, "kinetic_energy_of_the_slab_eV": 0.21, "largest_move_of_an_atom_of_the_slab_Å": 0.18}}, "tests_of_the_method": {"The frozen removal energy in r²SCAN on a shifted 4×4 mesh": {"eV": 4.91, "difference_eV": 0.06, "difference_%": 1.3}}, "structure": {"about": "In Å, with atoms counted from 0.", "cell": [[8.721, 0.0, 0.0], [-4.36, 7.553, 0.0], [0.0, 0.0, 24.4]], "symbols": ["Cu", "Cu", "Cu", "Cu", "Cu", "Cu", "Cu", "Cu", "Cu", "Cu", "Cu", "Cu", "Cu", "Cu", "Cu", "Cu", "Cu", "Cu", "Cu", "Cu", "Cu", "Cu", "Cu", "Cu", "Cu", "Cu", "Cu", "Cu", "Cu", "Cu", "Cu", "Cu", "Cu", "Cu", "Cu", "Cu", "Cu", "Cu", "Cu", "Cu", "Cu", "Cu", "Cu", "Cu", "Cu", "Cu", "Cu", "Cu", "Cu", "Cu", "Cu", "Cu", "Cu", "Cu", "Cu", "Cu", "Cu", "Cu", "Cu", "Cu", "I"], "positions": [[-1.454, 2.518, 2.0], [-1.454, 5.035, 2.0], [-3.634, 6.294, 2.0], [0.727, 1.259, 2.0], [0.727, 3.776, 2.0], [2.907, 0.0, 2.0], [2.907, 2.518, 2.0], [2.907, 5.035, 2.0], [0.727, 6.294, 2.0], [5.087, 1.259, 2.0], [5.087, 3.776, 2.0], [7.267, 0.0, 2.0], [-0.727, 1.259, 4.056], [-0.727, 3.776, 4.056], [-2.907, 5.035, 4.056], [1.454, 0.0, 4.056], [1.454, 2.518, 4.056], [-0.727, 6.294, 4.056], [3.634, 1.259, 4.056], [3.634, 3.776, 4.056], [1.454, 5.035, 4.056], [5.814, 0.0, 4.056], [5.814, 2.518, 4.056], [3.634, 6.294, 4.056], [0.003, 0.005, 6.108], [0.0, 2.519, 6.107], [-2.184, 3.776, 6.109], [-2.177, 6.299, 6.109], [2.181, 1.26, 6.109], [0.003, 5.032, 6.109], [4.362, 0.0, 6.107], [4.358, 2.517, 6.108], [2.181, 3.774, 6.108], [2.182, 6.291, 6.109], [6.536, 1.26, 6.109], [4.361, 5.036, 6.105], [-3.631, 6.299, 8.145], [0.737, 1.273, 8.179], [-1.457, 2.517, 8.153], [-1.452, 5.035, 8.142], [2.914, 0.015, 8.179], [0.735, 3.766, 8.178], [0.729, 6.29, 8.153], [5.075, 1.261, 8.179], [2.908, 2.519, 8.192], [2.912, 5.021, 8.176], [7.266, 0.001, 8.142], [5.073, 3.773, 8.176], [-2.903, 5.037, 10.181], [1.441, -0.022, 10.186], [-0.741, 1.251, 10.185], [-0.74, 3.775, 10.188], [-0.726, 6.277, 10.186], [1.423, 2.515, 10.266], [1.441, 5.044, 10.189], [5.82, -0.013, 10.188], [3.648, 1.228, 10.266], [3.645, 3.794, 10.264], [3.634, 6.298, 10.181], [5.829, 2.511, 10.19], [2.9, 2.502, 12.491]], "held_atoms": [0, 1, 2, 3, 4, 5, 6, 7, 8, 9, 10, 11, 12, 13, 14, 15, 16, 17, 18, 19, 20, 21, 22, 23], "kicked_atoms": [53, 60], "direction_of_the_kick": [0, 0, 1], "moves_of_over_0.2_Å_by_the_end_of_the_trial_at_5.343_eV": {"Cu 53": [2.34, 0.05, 4.45], "I 60": [-0.92, 0.01, 3.9]}}, "run_times": ["r²SCAN relaxation in VASP (61 atoms): 1,343 s on 32 vCPUs (AMD EPYC).", "single point in VASP (r²SCAN), 7 runs (59 to 61 atoms): 230 to 1,607 s each on 32 vCPUs (AMD EPYC, Intel Xeon).", "single points of a free atom or molecule in VASP, in several spin states (r²SCAN), 4 runs (2 atoms): 81 to 152 s each on 16 vCPUs (AMD EPYC).", "a leg of a r²SCAN trajectory in VASP, 6 runs (61 atoms): 637 to 5,049 s each on 32 vCPUs (AMD EPYC, Intel Xeon).", "single points in VASP (r²SCAN, r²SCAN+rVV10, PBEsol, RPBE), 2 runs (59 to 61 atoms): 340 to 391 s each on 32 vCPUs (AMD EPYC).", "single points of a free atom or molecule in VASP, in several spin states (r²SCAN, r²SCAN+rVV10, PBEsol, RPBE) (2 atoms): 130 s on 16 vCPUs (AMD EPYC).", "r²SCAN single point in VASP, with Bader's charges by critic2 (61 atoms): 159 s on 32 vCPUs (AMD EPYC)."]}